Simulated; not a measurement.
{"formula": "KB3SeO7", "space_group": "P2_1/c", "property": "large polarons", "method": {"name": "r²SCAN, by Fröhlich's model and Feynman's solution of it, from the band masses, the Born charges and the vibrations at Γ", "program": "dft", "known_error": "In our tests on six simple semiconductors and halides, the electrons' coupling lay within 20% of the value that follows from measurements in five (listed by Devreese, arXiv:cond-mat/0004497) and was half of it in CuCl (whose measured phonon we took from memory), and holes, edges of d or f bands and compounds of Pb, Bi or Po weren't tested."}, "notes": ["Spin–orbit coupling is left out. Where an edge is made of the levels of Se, other than s levels, it can change that carrier's mass severalfold, and the other values change with the mass.", "Masses are in electron masses, at the polar phonons' energy from each band edge, and α is the Fröhlich coupling. The model leaves out short-range forces, which can trap a carrier whatever its α.", "Here k is in the reciprocal vectors of the cell that is given.", "The remaining notes are on the crystal's structure and ground state.", "The gap in r²SCAN is typically 20 to 30% too narrow, by our tests."], "caution": "Some of these results are doubtful; see the notes after them.", "structure": {"cell": {"a": 4.6, "b": 17.814, "c": 8.664, "beta": 96.47}, "sites": [["K", "4e", 0.1643, 0.1045, 0.423], ["B", "4e", 0.0291, 0.6886, 0.5176], ["B", "4e", 0.028, 0.7374, 0.7747], ["B", "4e", 0.2004, 0.6084, 0.7416], ["Se", "4e", 0.31, 0.0196, 0.8082], ["O", "4e", 0.0149, 0.1995, 0.1402], ["O", "4e", 0.0372, 0.246, 0.8847], ["O", "4e", 0.0378, 0.5408, 0.787], ["O", "4e", 0.1305, 0.622, 0.575], ["O", "4e", 0.1352, 0.6725, 0.8371], ["O", "4e", 0.3771, 0.5556, 0.2112], ["O", "4e", 0.4853, 0.0929, 0.7168]], "relaxed_in": "r²SCAN", "starting_structure": "a calculated one from the Materials Project"}, "values": {"electron_frohlich_coupling": null, "electron_polaron_binding_meV": null, "electron_polaron_mass_m_e": null, "hole_frohlich_coupling": 13.0, "hole_polaron_binding_meV": null, "hole_polaron_mass_m_e": null, "mean_longitudinal_polar_phonon_meV": 57}, "ground_state": {"method": "r²SCAN", "program": "dft", "energy_above_hull_meV_per_atom": 0, "magnetic_order": "none"}, "notes_on_the_results": {"notes": ["ε∞ is 2.32 and ε₀ is 4.26, and 1/ε∞ − 1/ε₀, as a mean over directions, is 0.196. The longitudinal polar modes that screen most lie between 16 and 186 meV. One mean stands for them only roughly.", "Electrons, at the zone-boundary point k = (0.5, 0, −0.5): their bands are flat in some direction, so they have no mass, and the model doesn't apply.", "Holes, at a point near k = (0.43, 0, −0.34): the conductivity mass is 8.6, and α uses ⟨√m⟩² = 13, over 2 bands. Summed over the polar modes, α is 13.02, and with a mean phonon of 56 meV the length √(ħ/2mω) is 2.3 Å. The polaron is bound by 1160 meV, and its mass is 25000. With the band's anisotropy, the coupling is taken to add to the polaron's mass as α = 20.23 would in a round band. The bands' mixing, which is left out, would make the polaron heavier. By direction and band, the masses run from about 3.0 to 81 or more, so one mass stands for them only roughly. The polaron's binding and mass count as no value, since so strongly coupled a carrier may well trap itself and hop, which a large polaron's model doesn't describe.", "The lowest vibration at Γ, at 22 cm⁻¹, is too near zero to tell whether the crystal would distort."]}, "run_times": {"this_property": ["r²SCAN DFPT Γ-point phonons, permittivity and Born charges with their ground state (48 atoms, 18 k-points, further k-points of its own for the field's response): 8.5 min on 16 vCPUs (Intel Xeon).", "r²SCAN single point with band energies, 2 runs (48 atoms, 18 k-points): 85 s (bands at 105 k-points) and 2.6 min (bands at 196 k-points) on 16 vCPUs (Intel Xeon).", "Together these used 3.3 vCPU-hours."]}}